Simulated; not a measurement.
{"formula": "WIr2Pt", "space_group": "Ama2", "property": "relaxed structure and formation energy", "method": {"name": "r²SCAN", "program": "our DFT code", "known_error": "On alloys and other crystals with few anions or none in our tests, it missed measured formation enthalpies by 0.05 eV per atom and volumes by 1.5% on average. Its competing phases and elements may have used any of our builds. Put on one zero, their energies agreed within 0.13 meV per atom in nine of ten, but about one magnetic run in fifty ended in another state."}, "notes": ["A learned potential took the relaxation's first steps, and DFT finished it. No distortion of lower symmetry was looked for, except any that an order of spins or orbitals brings, so the crystal may be unstable against one.", "The values with spin–orbit coupling rest on a further run, with no atom moved. All the others leave it out. In our tests on six compounds, our DFT code and VASP differed by 0.01 eV per atom on average in the coupling's effect on the formation energy.", "The hull is built from a list of measured and predicted phases of these elements, in the same method. Most of those were relaxed by a learned potential and then loosely by DFT, which in a few left the potential's cell as it was.", "In our tests the cohesive energies of 22 transition metals missed by 0.4 eV per atom on average, and a compound carries its elements' errors in proportion.", "The states at the Fermi level are averaged over about 0.1 eV.", "A label such as Ir1 counts that element's sites, in the structure's order.", "The formation energy is relative to bcc W, fcc Ir and fcc Pt.", "Our list of phases has no other structure of this formula, so none was compared."], "values": {"formation_energy_eV_per_atom": -0.266, "energy_above_hull_meV_per_atom": 80, "cohesive_energy_eV_per_atom": 7.24, "band_gap_eV": 0.0, "states_at_fermi_level_per_eV_per_atom": 0.62, "unenhanced_sommerfeld_coefficient_mJ_per_K2_per_mol_of_atoms": 1.46, "density_g_per_cm3": 21.54, "volume_Å3_per_atom": 14.71, "magnetic_order": "none", "formation_energy_with_spin_orbit_eV_per_atom": -0.256, "band_gap_with_spin_orbit_eV": 0.0, "states_at_fermi_level_with_spin_orbit_per_eV_per_atom": 0.64, "dimensions_of_bonding": 3, "is_polar": true, "nearest_neighbours_Å": {"Ir–Ir": 2.7, "Ir–Pt": 2.71, "W–Ir": 2.72}, "neighbours": {"W": "8 Ir at 2.72 to 2.79 Å and 4 Pt (2 at 2.73, 1 at 2.74 and 1 at 2.79 Å) [anticuboctahedron]", "Ir1": "4 Pt (1 at 2.71, 2 at 2.76 and 1 at 2.82 Å), 4 W (2 at 2.72, 1 at 2.73 and 1 at 2.79 Å) and 4 Ir (3 at 2.73 and 1 at 2.80 Å) [anticuboctahedron]", "Ir2": "6 Ir (2 at 2.70, 3 at 2.73 and 1 at 2.80 Å), 2 Pt at 2.74 and 2.78 Å and 4 W (2 at 2.75, 1 at 2.76 and 1 at 2.78 Å) [anticuboctahedron]", "Pt": "6 Ir at 2.71 to 2.82 Å, 4 W (2 at 2.73, 1 at 2.74 and 1 at 2.79 Å) and 2 Pt at 2.76 Å [anticuboctahedron]"}, "shortest_distances_of_other_pairs_Å": {"W–W": 3.87}, "lowest_mixture_of_other_formulas": [{"formula": "WIr3", "space_group": "P6_3/mmc", "share_of_atoms": 0.667, "formation_energy_eV_per_atom": -0.367, "structure_is_from": "the Materials Project"}, {"formula": "WPt4", "space_group": "I4/m", "share_of_atoms": 0.208, "formation_energy_eV_per_atom": -0.276, "structure_is_by_analogy": true}, {"formula": "WPt2", "space_group": "Immm", "share_of_atoms": 0.125, "formation_energy_eV_per_atom": -0.348, "structure_is_from": "the Materials Project"}], "energy_above_that_mixture_meV_per_atom": 80}, "structure": {"cell": {"a": 4.446, "b": 9.593, "c": 5.518}, "sites": [["W", "4b", 0.25, 0.1689, 0], ["Ir", "4b", 0.25, 0.1682, 0.4943], ["Ir", "4b", 0.25, 0.4202, 0.7504], ["Pt", "4b", 0.25, 0.4148, 0.254]], "relaxed_in": "r²SCAN", "before_relaxation": {"source": "a calculated one from the Open Quantum Materials Database", "space_group": "Ama2", "cell": {"a": 4.469, "b": 9.652, "c": 5.554}, "sites": [["W", "4b", 0.25, 0.1685, 0], ["Ir", "4b", 0.25, 0.1681, 0.4943], ["Ir", "4b", 0.25, 0.4197, 0.75], ["Pt", "4b", 0.25, 0.4146, 0.2532]]}}, "notes_on_the_results": {"notes": ["No lower state came from starting with parallel or opposed spins."]}, "run_times": {"relaxation_and_ground_state": ["The learned potential PET-MAD, first guess at the structure, which DFT may not use (8 atoms): 9 s on 4 vCPUs (AMD EPYC).", "Our DFT code, r²SCAN single point, 9 runs (8 atoms): from 11 s (256 k-points, light settings) to 32 s (256 k-points, spin-polarised, light settings) on 4 vCPUs (AMD EPYC), summing to 3.5 min.", "Our DFT code, r²SCAN single point, 2 runs (16 atoms, 128 k-points, spin-polarised, light settings): 13 to 17 s each on 16 vCPUs (AMD EPYC).", "Our DFT code, r²SCAN relaxation, 2 runs (8 atoms): 15 s (336 k-points, 6 steps) and 21 s (768 k-points, 4 steps) on 16 vCPUs (AMD EPYC).", "Our DFT code, r²SCAN single point with band energies (8 atoms, 360 k-points, bands at 311 k-points): 15 s on 16 vCPUs (AMD EPYC).", "Our DFT code, r²SCAN single point with density of states (8 atoms, 189 k-points, 1,512-point k-mesh for the density of states): 16 s on 16 vCPUs (AMD EPYC).", "Our DFT code, r²SCAN+SOC single point with density of states (8 atoms, 189 k-points, 1,512-point k-mesh for the density of states): 37 s on 16 vCPUs (AMD EPYC).", "Together these used 50 vCPU-minutes."]}}